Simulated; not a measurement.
{"formula": "WRuIr2", "space_group": "Ama2", "property": "Mössbauer parameters", "of": {"nucleus": "99Ru"}, "method": {"name": "r²SCAN", "program": "dft", "known_error": "In our tests its isomer shifts missed 11 measured ones by 0.06 mm/s on average, of a range of 1.9."}, "notes": ["The parameters are for atoms at rest. Velocities are for the γ ray of 89.4 keV. The coupling is eQVzz, for the excited level's tabulated quadrupole moment Q of +231 mb (Stone, IAEA, INDC(NDS)-0833, 2021).", "The isomer shift is against Ru metal, from the density at the nucleus by a straight line that is fitted to the measured shifts of 11 sites. Four of those are complex ions, which we calculated in salts of our own choice. We haven't compared this nucleus's calculated couplings with measured ones.", "Spin–orbit coupling is left out, which can move the gradients at and beside W and Ir. In our tests it moved some heavy elements' by next to nothing, and Bi's in Bi₂Se₃ by over half."], "values": {"sites": {"Ru": {"isomer_shift_mm_per_s": -0.09, "quadrupole_coupling_mm_per_s": -0.35, "Vzz_1e21_V_per_m2": -4.57, "asymmetry": 0.03, "Vzz_axis": "along a"}}}, "structure": {"cell": {"a": 4.373, "b": 9.494, "c": 5.502}, "sites": [["W", "4b", 0.25, 0.1652, 0], ["Ru", "4b", 0.25, 0.4176, 0.2528], ["Ir", "4b", 0.25, 0.1664, 0.5031], ["Ir", "4b", 0.25, 0.4172, 0.7539]], "relaxed_in": "r²SCAN", "starting_structure": "a calculated one from the Open Quantum Materials Database"}, "ground_state": {"method": "r²SCAN", "program": "dft", "energy_above_hull_meV_per_atom": 16, "magnetic_order": "none"}, "notes_on_the_results": {"notes": ["By Löwdin's projections, Ru's d orbitals hold 7.27 electrons, and dxy + dx²−y² − (dxz + dyz)/2 − dz² is −0.01, with z along the axis of Vzz. These counts move charge from anions to cations, so they compare only between sites with like neighbours, and to about 0.03 electron. A positive imbalance makes Vzz more positive, but uneven p orbitals, which aren't counted, often outweigh it.", "The remaining notes are on the crystal's structure and ground state.", "The crystal lies 16 meV per atom above another structure of this formula, one built by analogy with a form of WOsIr₂, in space group Cmcm."]}, "run_times": {"this_property": ["r²SCAN single point with electric field gradients, 2 runs (8 atoms): 25 s (1,728 k-points) and 41 s (3,744 k-points) on 16 vCPUs (Intel Xeon).", "r²SCAN single point (8 atoms, 768 k-points): 60 s on 4 vCPUs (Intel Xeon).", "Together these used 22 vCPU-minutes."]}}